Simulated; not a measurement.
{"material": "amorphous Al₀.₅Y₀.₅O₀.₉₁N₀.₃₉ on GaN", "family": "amorphous insulators on GaN and silicon carbide", "design": {"channel": "GaN", "host": "Al", "guest": "Y", "share": 0.5, "nitrogen": 0.3}, "what": "band alignment of amorphous Al₀.₅Y₀.₅O₀.₉₁N₀.₃₉ on GaN(0001)", "method": "The line-up is the mean of 10 stacks in r²SCAN, and the insulator's edges are the median of 6 vibrating cells in dielectric-dependent PBE0. All were quenched with the learned potential PET-MAD. The channel's edges are HSE06's, with spin–orbit coupling. The code is our DFT code, but for the channel's lattice and spin–orbit shift and the permittivity, which are VASP's. The interfaces are abrupt, with no interlayer. A stack has a gap if r²SCAN gives it over 0.3 eV at its one k-point. The others are averaged in, and the barriers are unsound if they are the majority. The optical permittivity is from r²SCAN in VASP.", "check_against_measurements": {"summary": "Barriers for holes were compared with 18 photoemission values from three groups, mostly of simple oxides on GaN. A change of insulator within one group's values was 0.63 eV off, against 1.03 eV for predicting no change, but among the metal oxides alone it was hardly better than predicting no change. Barriers for electrons failed the same check (1.6 eV off, no better than no change), and oxynitrides, the interface's own dipole and the other properties are unchecked.", "properties": {"barrier for holes": {"bar": "missed, with an error in a change of 0.63 eV, where 0.5 was allowed and predicting no change gives 1.03", "least_change_taken_as_resolved": "0.65 eV"}}, "failed": {"barrier for electrons": "an error in a change of 1.63 eV, against a bar of 0.50 and 1.60 for predicting no change"}}, "known_limit": "Against 12 measured cases on GaN and SiC, ten of this method's conduction edges were within about 0.8 eV, as often high as low. MgO's was about 3 eV too low, and that of an oxide of Al and Ti 1.5 eV too high. So a change in the barrier for electrons between insulators was no better than predicting none.", "caveats": ["By our own rule, a cell is partly crystallised if its cations' strongest Bragg peak is over half a perfect crystal's. Glassy ones have 0.15 to 0.4 of it, and some lie between.", "The hybrid's gaps of these glasses can miss those of real films by about 2 eV either way. Silica's is 9.9 eV against a measured 8.9 (Afanas'ev and Stesmans, 2000), and MgO's barriers on GaN are 2.3 eV for holes and 0.1 for electrons, against a measured 1.2 and 2.8 (Supardan and colleagues, 2019)."], "against_photoemission": "This very pair wasn't compared. In the check's Al₂O₃ on GaN, the insulator's conduction edge over the channel's valence edge is 0.13 eV above the median of 3 series of measurements (whose values span 0.8 eV), and the barrier for holes is within 0.1 eV of the median of 2 series of measurements (whose values span 0.8 eV). In the check's Al₀.₆₄Ti₀.₃₆O₁.₆₈ on GaN, the insulator's conduction edge over the channel's valence edge is 1.55 eV above one group's measured value, and the barrier for holes is 0.66 eV above one group's measured value. Nitrogen moves the valence edge, and this design may miss by another amount.", "percent_of_stacks_with_a_gap": 90.0, "channel_gap_ev": 3.154, "values": {"electron_barrier_ev": 1.515, "hole_barrier_ev": -0.107, "insulator_gap_ev": 4.562, "density_g_cm3": 4.109, "optical_permittivity": 3.875}, "standard_errors_of_sampling": {"electron_barrier_ev": 0.139, "hole_barrier_ev": 0.136, "insulator_gap_ev": 0.091, "density_g_cm3": 0.017, "optical_permittivity": 0.014}, "partly_crystallised_but_counted_with_the_rest": {"stacks": "0 of 10", "cells_of_the_glass": "0 of 6"}, "definitions": "The barrier for holes is the channel's valence edge less the insulator's, and that for electrons is the insulator's conduction edge less the channel's. By our own rule, the glass's valence edge passes over one filled level for every 20 anions, which in oxides usually puts it 0.2 to 0.7 eV under the highest, and with nitrogen can put it further. Its conduction edge passes over up to as many empty levels that are spread over fewer than ten atoms.", "run_times": ["r²SCAN and HSE06 on the channel's crystal in our DFT code (4 atoms): 11 s on 16 vCPUs (Intel Xeon).", "melt, quench and vibrations of the glass with PET-MAD, 6 runs (115 atoms): 1,921 to 2,009 s each on 4 vCPUs (AMD EPYC).", "r²SCAN relaxation of the glass in our DFT code, 6 runs (115 atoms): 174 to 1,419 s each on 16 vCPUs (Intel Xeon).", "levels of the glass in our DFT code, once with HSE06 and twice with dielectric-dependent PBE0, 6 runs (115 atoms): 298 to 704 s each on 16 vCPUs (Intel Xeon).", "melt and quench of the insulator on the channel with PET-MAD, 10 runs (296 atoms): 566 to 2,325 s each on 16 vCPUs (AMD EPYC, Intel Xeon).", "r²SCAN relaxation of the stack in our DFT code, 10 runs (386 atoms): 431 to 2,067 s each on 16 vCPUs (Intel Xeon)."]}